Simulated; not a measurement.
{"formula": "EuCuSb", "space_group": "P6_3/mmc", "property": "Raman spectrum", "method": {"name": "harmonic modes at Γ, from force constants by displacements in r²SCAN", "program": "The DFT code, with our own scripts for the modes and their symmetries", "known_error": "In our tests on 8 metals, half of 23 measured Raman lines were met within 2.1%, but three were 13 to 15% off."}, "notes": ["Only a few kinds of bond are examined in naming a mode's motion, so it may also stretch others.", "The lines' areas aren't calculated.", "Scattering by magnons is left out.", "The k-points can move a metal's low modes far: in our tests a denser mesh raised one by half in one metal, and made a large imaginary one real in another.", "The values leave out spin–orbit coupling.", "The remaining notes are on the crystal's structure and ground state.", "r²SCAN puts Eu's filled 4f levels too high, which narrows the gap of a compound of divalent Eu or closes it, and its volume can be 5% too small.", "r²SCAN can choose the wrong magnetic order in a metal."], "caution": "Some of these results are doubtful; see the notes after them.", "structure": {"cell": {"a": 4.464, "c": 8.569}, "sites": [["Eu", "2a", 0, 0, 0], ["Cu", "2c", "1/3", "2/3", 0.25], ["Sb", "2d", "1/3", "2/3", 0.75]], "relaxed_in": "r²SCAN", "starting_structure": "a calculated one from the Materials Project"}, "values": {"lines_allowed_by_symmetry": 2, "strongest_line_cm-1": null, "strongest_line_percent_of_area": null, "strongest_line_efficiency_1e-9_per_cm_per_sr": null, "total_efficiency_1e-9_per_cm_per_sr": null, "lines": [{"frequency_cm-1": 70, "symmetry": "E2g", "kinetic_energy_and_motion": "Sb 61%, Cu 39%"}, {"frequency_cm-1": 196, "symmetry": "E2g", "kinetic_energy_and_motion": "Cu 61%, Sb 39%; stretches Cu–Sb"}], "optical_modes_by_where_symmetry_allows_them": {"Raman": "2E2g", "infrared": "2A2u + 2E1u", "neither Raman nor infrared": "2B1g + B2u + E2u"}}, "ground_state": {"method": "r²SCAN", "program": "dft", "energy_above_hull_meV_per_atom": 0, "magnetic_order": "ferromagnetic"}, "notes_on_the_results": {"notes": ["In r²SCAN the crystal has no gap, so any laser would be in resonance.", "A separate calculation of its harmonic spectrum, by frozen waves, found no imaginary mode at its own wavevectors.", "The remaining notes are on the crystal's structure and ground state.", "Spin–orbit coupling takes the ground state's density of states at the Fermi level from 0.26 to 0.55 per eV per atom. So large a change may come from a sharp peak, and is then unreliable."]}, "run_times": {"this_property": ["r²SCAN finite-difference Γ-point phonons with their ground state (6 atoms, 726 k-points, spin-polarised): 4.0 min on 16 vCPUs (Intel Xeon)."]}}